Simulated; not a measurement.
{"formula": "V3Mn2Rh", "space_group": "P4/mmm", "property": "optical response and colour of a metal", "method": {"name": "r²SCAN", "program": "dft", "known_error": "In our tests on 21 metals, its reflectance near 633 nm missed the measured one by 4 percentage points in the median, but by 19 to 28 in copper, TiN and AuAl₂, and in an earlier test by 38 in VN."}, "notes": ["The spectrum is that of independent particles, without local fields or spin–orbit coupling. The free electrons' damping isn't calculated, but taken as 0.1 eV. The transitions between bands are smeared by 0.1 eV, and their lifetimes, which would smooth peaks and dips, are left out.", "A reflectance is a flat surface's at normal incidence, and the colour is that of its mirror reflection in daylight. They and ε are means over polarisations. The film is free-standing and has that mean ε, and the sunlight is AM1.5G. The sphere is far smaller than the wavelength, and a value for a range is a mean over photon energy. The dip is the lowest clear local minimum from 390 to 750 nm, and its place is only rough.", "These are the figures of the magnetic order that is given, and can change much with that order. The plasma energy and colour can be far off if the moments are false.", "The lowest plasmon is taken as the first energy at which ε₁ rises through zero with an ε₂ under 2, or under 5 if that zero is sharp. The strongest peak of energy loss can lie far higher. Over 8 eV ε₁ often grazes zero, so the plasmon can be many eV wide, and another zero could have counted. Its energy hasn't been tested against measurement.", "The remaining notes are on the crystal's structure and ground state.", "r²SCAN can give a metal moments that are too large, or that the real one lacks, and can choose the wrong order.", "r²SCAN's large moments on V made several metals' volumes over 5% too large in our tests."], "structure": {"cell": {"a": 2.973, "c": 9.171}, "sites": [["V", "1a", 0, 0, 0], ["V", "2g", 0, 0, 0.3259], ["Mn", "2h", 0.5, 0.5, 0.1623], ["Rh", "1d", 0.5, 0.5, 0.5]], "relaxed_in": "r²SCAN", "starting_structure": "a calculated one from the Alexandria database"}, "values": {"unscreened_plasma_energy_of_free_electrons_eV": 4.38, "least_unscreened_plasma_energy_over_polarisations_eV": 4.24, "polarisation_of_plasmon_and_onset": "none, as they are those of the mean ε", "lowest_plasmon_eV": 11.9, "interband_onset_eV": null, "reflectance_percent": {"450 nm": 48, "550 nm": 53, "633 nm": 55, "650 nm": 56}, "permittivity_at_633_nm": {"ε1": -0.06, "ε2": 22}, "dip_in_reflectance": {"wavelength_nm": 450, "reflectance_percent": 48}, "interband_ε2": {"0.5 eV": 90, "0.75 eV": 47, "1 eV": 30, "1.25 eV": 28, "1.5 eV": 28, "2 eV": 22, "3 eV": 20, "5 eV": 11}, "plasmonic_quality_−ε1/ε2_at_633_nm": 0.0, "colour_CIELAB": {"L*": 78, "a*": 2, "b*": 4, "C*": 4}, "sunlight_absorbed_by_an_opaque_piece_percent": 41, "daylight_through_a_10_nm_film_percent": 22, "width_of_hyperbolic_range_eV": 0.0, "absorption_of_a_small_sphere_in_water_um2_per_um3": {"400 to 700 nm": 12, "700 to 1350 nm": 4.9}, "mean_interband_ε2_from_800_to_2500_nm": 40}, "ground_state": {"method": "r²SCAN", "program": "dft", "energy_above_hull_meV_per_atom": 60, "magnetic_order": "ferrimagnetic"}, "notes_on_the_results": {"notes": ["The free electrons' plasma energy is 4.38 eV (4.2 across c and 4.6 along c). The mean ε₁ first rises through zero at 1.97 eV, but with an ε₂ of 22 that is too damped to count as a plasmon. The lowest zero that is sharp, or has little loss, is the plasmon at 11.90 eV.", "The mean ε₂ of the transitions between bands is already over 1 at 0.3 eV, the lowest energy that is looked at, so no onset is given. A clear window, in which it stays under 1 just above the plasmon, is looked for only where the plasmon lies under 5 eV.", "At 633 nm, by axis, ε is −1.3 + 23i across c and 2.4 + 21i along c. Depending on the polarisation, it reflects 57% across c and 52% along c, a contrast of 5 points.", "The absorption of a small sphere of it in water has no strong, clear peak between 0.5 and 5 eV, but rises to 46 μm² per μm³ by 5 eV. The sphere's plasmon needs ε₁ near −3.5 and a small ε₂.", "From 1.52 eV to 2.33 eV, ε₁ is negative for one polarisation and positive for another, and that is the widest of several such stretches. But to count as hyperbolic it has to be larger in size than ε₂ in both, and no such range is 0.05 eV wide. Within that stretch it comes nearest at 1.89 eV, where ε is −2.3 + 24i across c and 2.0 + 21i along c."]}, "run_times": {"this_property": ["r²SCAN single point with independent-particle optics (6 atoms, 1,152 k-points, 101 bands, k·p interpolation between the k-points, spin-polarised): 3.4 min on 4 vCPUs (AMD EPYC)."]}}